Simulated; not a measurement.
{"formula": "SrPbSn2Cl8", "space_group": "P-1", "property": "relaxed structure and formation energy", "method": {"name": "r²SCAN+rVV10", "program": "dft"}, "notes": ["The values with spin–orbit coupling rest on a further run, with no atom moved. All the others leave it out. In our tests on four compounds of Pb, formation energies lay 0.12 eV per atom below measured enthalpies on average without the coupling, and 0.03 below with it.", "The hull is built from a list of measured and predicted phases of these elements, in the same method. Most of those were relaxed by a learned potential and then loosely by DFT, which in a few left the potential's cell as it was.", "Without spin–orbit coupling, which lowers free atoms of Tl, Pb, Bi and Po, the cohesive energy is too high.", "A label such as Cl1 counts that element's sites, in the structure's order.", "The formation energy is relative to fcc Sr (ferromagnetic in r²SCAN+rVV10, unlike the real metal; the moments lower that metal by about 8 meV per Sr atom), fcc Pb, grey Sn and Cl₂ molecules.", "Our list of phases has no other structure of this formula, so none was compared.", "Without spin–orbit coupling, the gap in r²SCAN+rVV10 of a halide of Tl or Pb is typically about 10% too narrow.", "With spin–orbit coupling a gap in r²SCAN+rVV10 is usually too narrow, so it needn't be nearer the real one than the gap without."], "values": {"formation_energy_eV_per_atom": -1.646, "energy_above_hull_meV_per_atom": 66, "cohesive_energy_eV_per_atom": 3.52, "band_gap_eV": 3.51, "gap_is_direct": false, "least_direct_gap_eV": 3.69, "density_g_per_cm3": 3.71, "volume_Å3_per_atom": 30.4, "magnetic_order": "none", "formation_energy_with_spin_orbit_eV_per_atom": -1.615, "band_gap_with_spin_orbit_eV": 3.08, "least_direct_gap_with_spin_orbit_eV": 3.11, "dimensions_of_bonding": 3, "is_polar": false, "nearest_neighbours_Å": {"Sn–Cl": 2.61, "Pb–Cl": 2.88, "Sr–Cl": 2.88}, "neighbours": {"Sr": "6 Cl (2 at 2.88 and 4 at 2.90 Å) [SrCl₆ octahedron, angles 76 to 104°]", "Pb": "6 Cl (2 at 2.88, 2 at 2.90 and 2 at 2.91 Å) [PbCl₆ octahedron, angles 76 to 104°]", "Sn": "6 Cl at 2.61 to 3.15 Å", "Cl1 and Cl2": "1 Sn at 2.82 to 2.83 Å, 1 Pb at 2.90 to 2.91 Å and 1 Sr at 2.90 Å", "Cl3": "2 Sn at 2.61 and 3.15 Å and 1 Pb at 2.88 Å", "Cl4": "2 Sn at 2.61 and 3.15 Å and 1 Sr at 2.88 Å"}, "lowest_mixture_of_other_formulas": [{"formula": "SrSn2Cl6", "space_group": "Cc", "share_of_atoms": 0.75, "formation_energy_eV_per_atom": -1.795, "structure_is_from": "our own calculations"}, {"formula": "PbCl2", "space_group": "Pnma", "share_of_atoms": 0.25, "formation_energy_eV_per_atom": -1.464, "structure_is_from": "the Materials Project"}], "energy_above_that_mixture_meV_per_atom": 66}, "structure": {"cell": {"a": 5.961, "b": 6.78, "c": 9.027, "alpha": 89.86, "beta": 89.47, "gamma": 89.69}, "sites": [["Sr", "1a", 0, 0, 0], ["Pb", "1b", 0, 0, 0.5], ["Sn", "2i", 0.5285, 0.495, 0.7493], ["Cl", "2i", 0.2093, 0.8028, 0.749], ["Cl", "2i", 0.2797, 0.8872, 0.2483], ["Cl", "2i", 0.2626, 0.3478, 0.5505], ["Cl", "2i", 0.2632, 0.3501, 0.9534]], "relaxed_in": "r²SCAN+rVV10", "before_relaxation": {"source": "a calculated one from the Alexandria database", "space_group": "P-1", "cell": {"a": 6.535, "b": 6.837, "c": 8.962, "alpha": 89.84, "beta": 89.74, "gamma": 89.29}, "sites": [["Sr", "1a", 0, 0, 0], ["Pb", "1b", 0, 0, 0.5], ["Sn", "2i", 0.4975, 0.49, 0.7494], ["Cl", "2i", 0.2038, 0.8056, 0.7498], ["Cl", "2i", 0.2478, 0.8558, 0.2494], ["Cl", "2i", 0.2759, 0.3303, 0.5346], ["Cl", "2i", 0.2783, 0.3314, 0.9687]]}}, "notes_on_the_results": {"notes": ["DFT reaches this structure both by itself and after a learned potential has taken the relaxation's first steps. No distortion of lower symmetry was looked for, except any that an order of spins or orbitals brings, so the crystal may be unstable against one.", "Through its 6 Cl, Sr shares edges with 2 Pb, and corners with 8 Sn. Through its 6 Cl, Pb shares edges with 2 Sr, and corners with 8 Sn. Through its 6 Cl, Sn shares edges with 2 Sn, and corners with 4 Sr and 4 Pb.", "No moments survive from a start with parallel spins.", "The band gap is indirect, from a point near k = (0.31, −0.09, 0.38) to a point near k = (0.24, −0.31, 0.02). The least direct gap lies at a point near k = (0.24, −0.27, 0.07). Here k is in the reciprocal axes of the conventional cell."], "on_the_method": {"known_error": "On compounds with a large volume per atom in our tests, it missed measured formation enthalpies by 0.06 eV per atom and volumes by 1.7% on average. Its competing phases and elements may have used any of our builds. Put on one zero, their energies agreed within 0.13 meV per atom in nine of ten, but about one magnetic run in fifty ended in another state."}}, "run_times": {"relaxation_and_ground_state": ["The learned potential PET-MAD, first guess at the structure, which DFT may not use (12 atoms): 13 s on 4 vCPUs (AMD EPYC).", "r²SCAN+rVV10 single point, 3 runs (12 atoms): from 7 s (96 k-points) to 9 s (24 k-points, spin-polarised) on 16 vCPUs, summing to 24 s.", "r²SCAN+rVV10 single point (12 atoms, 18 k-points): 5 s on 4 vCPUs (AMD EPYC).", "r²SCAN+rVV10 relaxation, 4 runs (12 atoms): from 6 s (24 k-points, 2 steps) to 17 s (18 k-points, 6 steps) on 16 vCPUs (Intel Xeon), summing to 45 s.", "r²SCAN+rVV10 single point with band energies, 3 runs (12 atoms, 24 k-points): from 5 s (bands at 115 k-points) to 9 s (bands at 62 k-points) on 16 vCPUs, summing to 21 s.", "r²SCAN+rVV10 single point with band energies (12 atoms, 24 k-points, bands at 15 k-points): 19 s on 4 vCPUs (Intel Xeon).", "r²SCAN+rVV10+SOC single point with band energies, 2 runs (12 atoms, 18 k-points): 16 s (with a search for the band edges over many further k-points) and 32 s (bands at 15 k-points) on 16 vCPUs.", "Together these used 39 vCPU-minutes."]}}